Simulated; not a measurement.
{"formula": "CsMgMnBr5", "space_group": "C2/c", "property": "magnetic ordering temperature, exchange couplings and magnons", "method": {"name": "r²SCAN+U+rVV10 (U = 1.7 eV on Mn) fit to collinear orders' energies, with a classical Monte Carlo", "program": "The DFT code and UppASD 6.0.2", "known_error": "On oxides and fluorides with a U it was mostly too low, and came within a quarter of the measured ordering temperature for 7 of 9 in our first test but only 1 of 11 in a second, where it gave 0.1 to 2 times the measured one, and it was far too high for a ferromagnetic iodide."}, "notes": ["The couplings are from the energies of collinear orders, with the relaxed crystal held. 15 runs were made, in cells of up to 32 atoms. The k-meshes have 8 to 27 points.", "The magnons are from linear spin-wave theory without anisotropy.", "The Curie–Weiss temperature is much rougher than an ordering temperature, and can have the wrong sign where couplings compete.", "A coupling's neighbours are the number of such pairs that an atom of its first site has, on average.", "With the same couplings, quantum spins S would have mean-field and Curie–Weiss temperatures (S + 1)/S times as large as these classical ones.", "With a U the couplings and magnons may still be too strong. Classical spins order too low, which can hide that in the temperature.", "The remaining notes are on the crystal's structure and ground state.", "In our tests on five chlorides and bromides, the gap in r²SCAN with a U was up to 1.5 eV too narrow.", "r²SCAN+U+rVV10 can choose the wrong magnetic order, or give one to a crystal that really has none."], "caution": "Some of these results are doubtful; see the notes after them.", "structure": {"cell": {"a": 9.287, "b": 12.507, "c": 9.712, "beta": 110.25}, "sites": [["Cs", "4e", 0, 0.3487, 0.25], ["Mg", "4a", 0, 0, 0], ["Mn", "4e", 0, 0.6893, 0.25], ["Br", "4e", 0, 0.0656, 0.25], ["Br", "8f", 0.1084, 0.1958, 0.5976], ["Br", "8f", 0.1974, 0.4208, 0.9453]], "relaxed_in": "r²SCAN+U+rVV10 (U = 1.7 eV on Mn)", "starting_structure": "a calculated one from the Alexandria database"}, "values": {"neel_temperature_K": 2.3, "mean_field_temperature_K": 3.1, "curie_weiss_temperature_K": -3.1, "model_keeps_the_order": true, "magnon_bandwidth_meV": 0.32, "fastest_magnon_speed_km_per_s": 0.25, "slowest_magnon_speed_km_per_s": 0.13, "mean_spins_with_what_they_induce_μB": {"Mn": 5.0}, "chief_couplings": [{"pair": "Mn–Mn", "distance_Å": 5.64, "neighbours": 2, "spins": "opposed", "J_meV": -0.11}, {"pair": "Mn–Mn", "distance_Å": 7.79, "neighbours": 4, "spins": "opposed", "J_meV": -0.13}, {"pair": "Mn–Mn", "distance_Å": 7.94, "neighbours": 2, "spins": "opposed", "J_meV": -0.03}]}, "ground_state": {"method": "r²SCAN+U+rVV10", "program": "dft", "energy_above_hull_meV_per_atom": 84, "magnetic_order": "antiferromagnetic"}, "notes_on_the_results": {"notes": ["They are fitted to E = −Σ J e·e over pairs of unit vectors, so a positive J favours parallel spins. There are 6 couplings, out to 9.3 Å, which take in those of longer bonds. Of the couplings, 3 are too small to tell from none, and taken as none. The fit misses the energies by 0.03 meV per spin, where those energies span 0.81 meV per spin. So large a misfit could hide weak couplings that matter, so the results are rough.", "All of one atom's couplings add up to: Mn +0.80 meV. In such a sum each counts as positive where it favours this order. In the model, parallel spins lie 0.80 meV per spin above this order, with the structure held.", "In the model this order is stable against every small turn, so no spiral, canting or other order lies lower."]}, "run_times": {"this_property": ["r²SCAN+U+rVV10 single point, 15 runs (spin-polarised): from 10 s (16 atoms, 3×3×3 k-mesh) to 27 s (32 atoms, 12 k-points) on 16 vCPUs, summing to 4.3 min.", "UppASD, classical Heisenberg Monte Carlo temperature scan with the model's ground state and spin waves (4 spins and 16 couplings per cell, supercells of some thousands of spins): 15 s on 16 vCPUs (Intel Xeon).", "Together these used 73 vCPU-minutes."]}}